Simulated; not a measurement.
{"formula": "CsMoH2Br8", "space_group": "P-1", "property": "a calculation that gave no result", "of": {"calculation": "magnetocrystalline anisotropy", "settings": {"functional": "r2SCAN", "self-consistent": false}}, "method": {"name": "magnetocrystalline anisotropy, for the crystal as relaxed in r²SCAN+U+rVV10 (U = 2.7 eV on Mo)", "program": "dft"}, "notes": ["The remaining notes are on the crystal's structure and ground state.", "r²SCAN+U+rVV10 can choose the wrong magnetic order, or give one to a crystal that really has none."], "caution": "The crystal's structure or ground state is in some doubt; see the notes after the results.", "structure": {"cell": {"a": 6.601, "b": 6.48, "c": 9.234, "alpha": 91.67, "beta": 61.31, "gamma": 81.49}, "sites": [["Cs", "1a", 0, 0, 0], ["Mo", "1b", 0, 0, 0.5], ["H", "2i", 0.5383, 0.628, 0.2861], ["Br", "2i", 0.005, 0.316, 0.6561], ["Br", "2i", 0.3083, 0.1068, 0.2364], ["Br", "2i", 0.3175, 0.7889, 0.5457], ["Br", "2i", 0.332, 0.446, 0.8912]], "relaxed_in": "r²SCAN+U+rVV10 (U = 2.7 eV on Mo)", "starting_structure": "a calculated one from the Alexandria database"}, "ground_state": {"method": "r²SCAN+U+rVV10", "program": "dft", "energy_above_hull_meV_per_atom": 66, "magnetic_order": "ferromagnetic", "kind_of_order_is_decided_in_this_method": false}, "notes_on_the_results": {"notes": ["The anisotropy is not settled, since second variation couldn't be solved, and self-consistent runs alone aren't made for an order of so low a symmetry. The finest k-mesh has 48 points, with a smearing of 0.05 eV.", "The remaining notes are on the crystal's structure and ground state.", "The crystal's relaxation moved far from the starting structure.", "The crystal's strongest bonds, judged by their lengths, formed layers before its relaxation, and now form a three-dimensional network.", "The magnetic order is undecided, since the lowest states are too close to rank with confidence.", "The gap depends on the order: in r²SCAN+U+rVV10 and on the same k-points, another state, with opposed spins and no net moment, has a gap that is 0.07 eV wider.", "The gap in r²SCAN+U+rVV10 may be too narrow, but a U on Mo or W can also open a gap in a crystal that is really a metal."]}, "run_times": {"this_calculation": ["r²SCAN single point with force-theorem magnetic anisotropy, stopped by an error (12 atoms, 48 k-points, spin-polarised): 43 s on 16 vCPUs (Intel Xeon).", "r²SCAN single point, 2 runs (12 atoms, 48 k-points, spin-polarised): 13 to 19 s each on 16 vCPUs.", "pymatgen, Ewald sums of magnetic dipoles: 1 s on 4 vCPUs (Intel Xeon).", "Together these used 20 vCPU-minutes."]}}